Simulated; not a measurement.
{"formula": "La2SbSe5", "space_group": "Pbam", "property": "relaxed structure and formation energy", "method": {"name": "r²SCAN+rVV10", "program": "dft"}, "notes": ["A learned potential took the relaxation's first steps, and DFT finished it. No distortion of lower symmetry was looked for, except any that an order of spins or orbitals brings, so the crystal may be unstable against one.", "The values with spin–orbit coupling rest on a further run, with no atom moved. All the others leave it out.", "The hull is built from a list of measured and predicted phases of these elements, in the same method. Most of those were relaxed by a learned potential and then loosely by DFT, which in a few left the potential's cell as it was.", "The states at the Fermi level are averaged over about 0.1 eV.", "A label such as Se1 counts that element's sites, in the structure's order.", "The formation energy is relative to double hcp La, rhombohedral Sb and trigonal Se.", "Our list of phases has no other structure of this formula, so none was compared."], "structure": {"cell": {"a": 8.068, "b": 11.865, "c": 4.3}, "sites": [["La", "4g", 0.0742, 0.3302, 0], ["Sb", "2b", 0, 0, 0.5], ["Se", "2d", 0, 0.5, 0.5], ["Se", "4g", 0.1971, 0.0666, 0], ["Se", "4h", 0.149, 0.7905, 0.5]], "relaxed_in": "r²SCAN+rVV10", "before_relaxation": {"source": "a calculated one from the Alexandria database", "space_group": "Pbam", "cell": {"a": 8.106, "b": 11.973, "c": 4.321}, "sites": [["La", "4g", 0.0751, 0.3302, 0], ["Sb", "2b", 0, 0, 0.5], ["Se", "2d", 0, 0.5, 0.5], ["Se", "4g", 0.2017, 0.0658, 0], ["Se", "4h", 0.1489, 0.7895, 0.5]]}}, "values": {"formation_energy_eV_per_atom": -1.588, "energy_above_hull_meV_per_atom": 8, "cohesive_energy_eV_per_atom": 4.68, "band_gap_eV": 0.0, "states_at_fermi_level_per_eV_per_atom": 0.27, "unenhanced_sommerfeld_coefficient_mJ_per_K2_per_mol_of_atoms": 0.65, "density_g_per_cm3": 6.41, "volume_Å3_per_atom": 25.72, "magnetic_order": "none", "formation_energy_with_spin_orbit_eV_per_atom": -1.585, "band_gap_with_spin_orbit_eV": 0.0, "states_at_fermi_level_with_spin_orbit_per_eV_per_atom": 0.28, "dimensions_of_bonding": 3, "is_polar": false, "nearest_neighbours_Å": {"Sb–Se": 2.76, "La–Se": 3.01}, "neighbours": {"La": "9 Se at 3.01 to 3.36 Å", "Sb": "6 Se (2 at 2.76 and 4 at 2.79 Å) [SbSe₆ octahedron, angles 79 to 101°]", "Se1": "4 La at 3.01 Å", "Se2": "2 Sb at 2.79 Å (101° apart) and 3 La (2 at 3.28 and 1 at 3.36 Å)", "Se3": "1 Sb at 2.76 Å and 4 La (2 at 3.14 and 2 at 3.15 Å)"}, "lowest_mixture_of_other_formulas": [{"formula": "La10Se19", "space_group": "P4_2/n", "share_of_atoms": 0.725, "formation_energy_eV_per_atom": -2.102, "structure_is_from": "the Materials Project"}, {"formula": "Sb2Se3", "space_group": "Pnma", "share_of_atoms": 0.25, "formation_energy_eV_per_atom": -0.289, "structure_is_from": "the Materials Project"}, {"formula": "Sb", "share_of_atoms": 0.025}], "energy_above_that_mixture_meV_per_atom": 8}, "notes_on_the_results": {"notes": ["Through its 9 Se, La shares faces with 5 La, edges with 4 Sb, and corners with 8 La and 2 Sb. Through its 6 Se, Sb shares edges with 8 La and 2 Sb, and corners with 4 La.", "The relaxed crystal is itself among the listed phases, one from Alexandria.", "No lower state came from starting with parallel spins.", "Its electrons could fill whole bands, but these overlap the next by at least 1.43 eV."], "on_the_method": {"known_error": "On compounds with a large volume per atom in our tests, it missed measured formation enthalpies by 0.06 eV per atom and volumes by 1.7% on average. Its competing phases and elements may have used any of our builds. Put on one zero, their energies agreed within 0.13 meV per atom in nine of ten, but about one magnetic run in fifty ended in another state."}}, "run_times": {"relaxation_and_ground_state": ["The learned potential PET-MAD, first guess at the structure, which DFT may not use (16 atoms): 14 s on 4 vCPUs (AMD EPYC).", "r²SCAN+rVV10 single point, 3 runs (16 atoms): from 18 s (96 k-points, light settings) to 35 s (96 k-points, spin-polarised, light settings) on 4 vCPUs, summing to 80 s.", "r²SCAN+rVV10 single point (16 atoms, 96 k-points, spin-polarised, light settings): 9 s on 16 vCPUs (AMD EPYC).", "r²SCAN+rVV10 single point (16 atoms, 216 k-points): 3 s on one H100 GPU.", "r²SCAN+rVV10 relaxation (16 atoms, 120 k-points, 7 steps): 19 s on 16 vCPUs (AMD EPYC).", "r²SCAN+rVV10 single point with band energies (16 atoms, 120 k-points, bands at 102 k-points): 3 s on one H100 GPU.", "r²SCAN+rVV10 single point with density of states (16 atoms, 48 k-points, 384-point k-mesh for the density of states): 37 s on 4 vCPUs (Intel Xeon 6975P-C).", "r²SCAN+rVV10+SOC single point with density of states (16 atoms, 48 k-points, 384-point k-mesh for the density of states): 68 s on 16 vCPUs (AMD EPYC).", "Together these used 34 vCPU-minutes and 6 s of an H100."]}}